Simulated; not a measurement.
{"formula": "La2CrO5", "space_group": "Pnma", "property": "refractive index and optical absorption", "method": {"name": "r²SCAN+U by independent particles, moved to HSE06's gap, without excitons, local fields, phonons or spin–orbit coupling", "program": "dft", "known_error": "We have no test on magnets, and in our tests on 54 other crystals with direct gaps over 1.2 eV, it missed the refractive index measured below the gap by 3% on average."}, "notes": ["In a magnet one shift for all transitions is crude, and those within an ion's own shell, which colour many such crystals, are missing. r²SCAN+U misplaces the f levels of La, so the transitions from or to them are unreliable.", "The onsets share the error of HSE06's gap. In our tests on 44 magnetic insulators of 3d metals, HSE06 missed the measured gap, mostly an edge of absorption, by 0.7 eV on average, and was usually too wide.", "Coordinates of k are in the reciprocal axes of the conventional cell.", "The remaining notes are on the crystal's structure and ground state.", "In our tests on oxides, the gap in r²SCAN with a U missed measured ones by 0.5 eV on average, and was about as often too wide as too narrow.", "r²SCAN+U can choose the wrong magnetic order, or give one to a crystal that really has none."], "values": {"refractive_index_at_long_wavelengths": 2.03, "electronic_permittivity": 4.12, "refractive_index_at_589_nm": 2.08, "refractive_index_at_589_nm_by_polarisation": {"along a": 2.05, "along b": 2.1, "along c": 2.1}, "birefringence_at_long_wavelengths": 0.04, "birefringence_at_589_nm": 0.05, "abbe_number": 25, "onset_of_direct_absorption_at_1_per_μm_eV": 3.26, "onset_above_band_gap_eV": 0.08, "onset_of_direct_absorption_at_10_per_μm_eV": 4.25, "direct_absorption_at_589_nm_per_μm": 0, "efficiency_of_an_ideal_solar_cell_0.5_μm_thick_by_direct_absorption_percent": 1.7}, "structure": {"cell": {"a": 10.919, "b": 4.013, "c": 11.043}, "sites": [["La", "4c", 0.0875, 0.25, 0.2135], ["La", "4c", 0.1382, 0.25, 0.5597], ["Cr", "4c", 0.1991, 0.25, 0.8676], ["O", "4c", 0.0475, 0.25, 0.8199], ["O", "4c", 0.2273, 0.25, 0.0285], ["O", "4c", 0.2654, 0.25, 0.3707], ["O", "4c", 0.2929, 0.25, 0.733], ["O", "4c", 0.4885, 0.25, 0.0998]], "relaxed_in": "r²SCAN+U (U = 1 eV on Cr)", "starting_structure": "a calculated one from the Alexandria database"}, "ground_state": {"method": "r²SCAN+U", "program": "dft", "energy_above_hull_meV_per_atom": 41, "magnetic_order": "antiferromagnetic"}, "notes_on_the_results": {"notes": ["Every transition is moved up by 1.58 eV, which makes the least direct gap 3.26 eV, as in HSE06. The band gap in HSE06 is 3.18 eV, and without phonons nothing is absorbed between the two.", "The transition across r²SCAN+U's least direct gap, at the zone-boundary point k = (0, 0.5, 0.5), is weak: its Kane energy 2|p|²/m is 0.04 eV, as a mean over polarisations (0.00 along a, 0.05 along b and 0.06 along c). Several states lie at each end, and the Kane energy is summed over those at one end. The first transition at that point whose mean Kane energy is 1 eV or more lies 3.02 eV higher.", "Some polarisation reaches 1 per μm at 3.26 eV, and at 4.40 eV all of them do, a spread of 1.14 eV. By axis, it is first reached at 4.40 eV along a, 3.26 eV along b and 3.26 eV along c. In between, the strongest absorption falls back to 0.91 per μm, at 3.78 eV.", "Up to 10 eV, the mean ε₂, smoothed by 0.1 eV, has peaks of 1.4 at 4.3 eV, 4.3 at 6.3 eV and 5.2 at 8.3 eV.", "Sunlight (AM1.5G) offers 1.1 mA/cm² above the band gap of 3.18 eV, of which a film 500 nm thick on a mirror, with no reflection at its front, absorbs 0.7 by direct transitions. With only the radiative loss of a perfect absorber with that gap, a film's efficiency would be 1.7%."]}, "run_times": {"this_property": ["HSE06 single point with band energies (32 atoms, 20 k-points, bands at 8 k-points, spin-polarised): 2.0 min on 16 vCPUs (AMD EPYC).", "r²SCAN+U single point with independent-particle optics (32 atoms, 90 k-points, 45-point k-mesh for the optics, 349 bands, k·p interpolation between the k-points, spin-polarised): 3.1 min on 16 vCPUs (AMD EPYC).", "r²SCAN+U single point with independent-particle optics (32 atoms, 90 k-points, 1 k-point for the optics, 163 empty bands, spin-polarised): 2.5 min on 16 vCPUs (AMD EPYC).", "Together these used 2.0 vCPU-hours."]}}